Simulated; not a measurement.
{"formula": "AgZn2GaO4", "space_group": "I-42m", "property": "point defect", "of": {"defect": "Ni on Zn's site"}, "method": {"name": "r²SCAN supercell at one k-point, searched from several starting structures in PBEsol, relaxed in VASP, given its energies by single points in our DFT code, corrected for its size, and set against HSE06's band edges", "program": "VASP 6.6.1 for the supercells' structures, with our DFT code for their energies, our DFT code for the band edges and the permittivity, and pydefect 0.10.1 for the correction", "known_error": "Twenty-nine levels of Ti to Cu, nearly all in tetrahedral semiconductors, were 0.2 eV from measured ones on average, but both in gaps of over 3.5 eV were 0.8 too high; formation energies were 0.5 eV off for Schottky and Frenkel pairs, nearly all in halides, and a like calculation of neutral oxygen vacancies was 0.8 eV off. All those tests but the oxygen vacancies' had VASP's energies for the supercells, and not our DFT code's. The cells weren't relaxed again in our DFT code, which would usually change the energies only slightly. A capture's relaxation and emission peak are more sensitive to that."}, "notes": ["Charges from +2 to −2 were calculated, in a supercell of 64 atoms whose images lie 9.7 Å apart. There, at one mean-value k-point, away from Γ, VASP relaxed 26 defect structures with PBEsol, and then, with r²SCAN, the best at each charge that the defect held. A relaxation stops, often at its first step in the second functional, once it is predicted to gain under 4 meV more in the first or 8 meV in the second, and that gain is counted. One that runs out of steps may have up to 50 meV left. The size correction (after Kumagai and Oba) uses a static permittivity of 9.4 to 10.9 by axis.", "An electron that might trap itself beside it wasn't sought. Only the nearest neighbours are listed, so longer bonds may be left out.", "The remaining notes are on the crystal's structure and ground state.", "r²SCAN puts Cu's and Ag's filled d levels too high, so such a compound's gap is typically 0.8 to 1.5 eV too narrow, and can close."], "caution": "Some of these results are doubtful; see the notes after them.", "values": {"host_band_gap_eV": 1.65, "stable_charges": [1, 0], "further_charges_may_be_stable": true, "transition_levels": [{"charges": "+1/0", "above_valence_band_eV": 0.91, "below_conduction_band_eV": 0.74}], "formation_energy_with_fermi_level_at_valence_band_top_eV": {"+1": 0.02, "0": 0.92}, "formation_energy_with_fermi_level_in_mid_gap_eV": 0.84, "growth_for_these_energies": {"chemical_potentials_from_elements_at_0_K_eV": {"Ni": -2.08, "Zn": -2.71}, "in_equilibrium_with": ["the phases into which the crystal would decompose, in its place", "elemental Ag", "solid ZnO from the Materials Project", "solid AgGaO₂ from the Materials Project", "solid AgNiO₂ from the Materials Project", "solid ZnGa₂O₄ from the Materials Project"]}, "unpaired_electrons": {"+1": 3, "0": 2}, "capture_of_a_carrier": {"charge_before": 0, "captures": "hole", "zero_phonon_line_eV": 0.91, "relaxation_energy_eV": null, "mean_phonon_energy_meV": null, "huang_rhys_factor": null, "classical_barrier_to_nonradiative_capture_eV": null, "emission_peak_if_radiative_eV": null, "emission_width_at_300_K_eV": null}}, "structure": {"cell": {"a": 4.84, "c": 8.588}, "sites": [["Ag", "2a", 0, 0, 0], ["Zn", "4d", 0, 0.5, 0.25], ["Ga", "2b", 0, 0, 0.5], ["O", "8i", 0.2091, 0.2091, 0.3637]], "relaxed_in": "r²SCAN", "starting_structure": "a calculated one from the Alexandria database"}, "ground_state": {"method": "r²SCAN", "program": "our DFT code", "energy_above_hull_meV_per_atom": 79, "magnetic_order": "none"}, "notes_on_the_results": {"notes": ["Aligned by the mean electrostatic potential, HSE06's valence-band top lies 0.85 eV below r²SCAN's, and its conduction-band bottom 0.36 eV above r²SCAN's, whose gap is 0.44 eV with the supercell's settings. Unless it is said below, a deep level stays put while those edges move, so its depth changes by that edge's shift.", "The formation energies and levels are from single points in our DFT code with r²SCAN, at the same k-point, on the structures that VASP relaxed: the perfect cell's and the defect's at charges of +2, +1, 0 and −2. The elements' energies are our DFT code's too, as the chemical potentials are. The structures, the spins, the orbitals that decide which states count and the relaxation that follows a capture are VASP's. So are r²SCAN's own gap and band edges above, and the energy by which the perfect crystal traps a carrier, which therefore compares only roughly with the energies here. Any other structure's energy is VASP's, plus the two codes' difference at the nearest of those charges.", "At a charge of 0, with two unpaired electrons and 84% of the atoms' spin on one Ni, it has 4 O at 1.99 Å, where Zn had 4 O at 1.99 Å. At a charge of +1, with three unpaired electrons and 63% of the atoms' spin on one Ni, it has 4 O at 1.91 Å, where Zn had 4 O at 1.99 Å.", "By these energies the crystal can't form from O₂ at 1000 K and 1 bar (−1.10 eV for O), so, of the growths that its competing phases allow, the one that needs the least of that gas is taken, whether or not it is the best. These energies put the crystal 79 meV per atom above its competing phases of other formulas, so it is taken as level with them, which narrows the chemical potentials' range or fixes them.", "At a charge of 0 the defect can capture a hole from the valence-band top, which frees 0.91 eV. The energy that the atoms then give to phonons is uncertain, since before they move the captured carrier may lie partly in a band, so it isn't given, and nor is what follows from it. Any error in HSE06's gap passes into these energies. Transitions within Ni's own d or f shells weren't calculated. The hole is taken from its band's edge, though by this method it first traps itself in this crystal, by 0.47 eV, which would lower the zero-phonon line by as much.", "Where Ni has a partly filled d or f shell, its levels are less sure, since r²SCAN misplaces such a shell. At a charge of +2 a state with four unpaired electrons lay lowest in PBEsol, but had some of its charge in a band. So the one that was kept, with no unpaired electrons, may be an excited state, and that charge more stable than it seems.", "These numbers aren't settled, and are only for information. With the Fermi level at the valence-band top, the formation energy came out at 0.62 eV at a charge of +2.", "With the Fermi level at the valence-band top, the formation energy is 7.18 eV at a charge of −2. By these runs that charge is never stable, and in a larger cell the defect may not keep it.", "No growth is in equilibrium with so unstable a crystal. Its own atoms' chemical potentials are on average 0.08 eV higher than those that are used, and one element's may be many times that, which would shift the formation energies, but not the levels."]}, "run_times": {"this_property": ["Our DFT code, r²SCAN single point, 6 runs: from 4 s (8 atoms, 5×5×5 k-mesh) to 66 s (64 atoms, 1 k-point, spin-polarised, charged cell) on 4 vCPUs, summing to 3.3 min.", "Our DFT code, HSE06 single point (8 atoms, 6×6×6 k-mesh): 22 s on 16 vCPUs (AMD EPYC).", "Our DFT code, r²SCAN single point with band energies (8 atoms, 6×6×6 k-mesh, bands at 4 k-points): 7 s on 4 vCPUs (AMD EPYC).", "Our DFT code, r²SCAN DFPT Γ-point phonons, permittivity and Born charges with their ground state (8 atoms, 432 k-points, 12×12×12 k-mesh for the density and further k-points of its own for the field's response): 2.1 min on 16 vCPUs (AMD EPYC).", "pydefect, finite-size charge corrections, 28 runs: 2 to 5 s each on 4 vCPUs, summing to 62 s.", "Its runs, timed or not, include those on the perfect crystal, and any on an element, but not those behind its hull of competing phases."]}}